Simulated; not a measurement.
{"series": "A free film of polar orthorhombic (Pca2₁) ZrO2 with (101) faces, in a 1×2 cell, at its crystal's own lattice, with 1 × (O²⁻ added on the polarisation's positive face and O²⁻ taken off on its negative one) in the cell", "what_changes": "the thickness", "about": "These values are gathered from the members' own records, and the series may have further members that aren't given here. A pair of members is compared in the methods that have both. The methods disagree on it if two put it in opposite orders, each by more than any stated margin, and it's otherwise too close to tell if one is within that margin. Signs are counted likewise. A percentage is null where the mean size is within the margin. Agreement between methods doesn't show that they're right.", "quantities": [{"quantity": "the mean surface energy of its two faces, in J/m²", "methods_and_checks": ["Single points, in VASP unless another code is named, on r²SCAN+rVV10 structures that the learned potential PET-MAD searched, at 0 K with static nuclei. One-shot HSE06 is HSE06's energy and levels on r²SCAN+rVV10's orbitals, without self-consistency. It hasn't been checked against measurements. A search with twice the effort, from another seed, found a lower form, by over 0.02 J/m², in 3 of 34 films with an ending or moved ions that keep their phase. The largest gain was 0.09 J/m², or 8% of their mean surface energy. The records give the forms so found, but a film with no such start may have missed as much."], "members": [{"member": "4 layers", "note": "A film that we count as having left this phase is 0.12 J/m² lower in r²SCAN+rVV10. Any faces with which it leaves its phase are passed over, so its faces needn't be those that it has at other thicknesses. The bare film that its change counts from is only metastable, 0.19 J/m² over one that has left the phase, in r²SCAN+rVV10. Its polar shift is only rough, and can be off by up to 40% of the crystal's. It's taken from its middle cations' bonded anions alone, as the film is too thin or too rearranged for their whole cages.", "r²SCAN+rVV10": 1.914, "r²SCAN": 1.683, "PBEsol": 1.59, "LDA": 1.846, "one-shot HSE06": 1.586, "HSE06": 1.584}, {"member": "6 layers", "note": "The bare film that its change counts from is only metastable, 0.08 J/m² over one that has left the phase, in r²SCAN+rVV10.", "r²SCAN+rVV10": 1.94, "r²SCAN": 1.702, "PBEsol": 1.598, "LDA": 1.845, "one-shot HSE06": 1.592, "HSE06": 1.59}, {"member": "8 layers", "note": "The bare film that its change counts from is only metastable, 0.24 J/m² over one that has left the phase, in r²SCAN+rVV10.", "r²SCAN+rVV10": 1.955, "r²SCAN": 1.719, "PBEsol": 1.618, "LDA": 1.864, "one-shot HSE06": 1.62}, {"member": "12 layers", "r²SCAN+rVV10": 1.96, "r²SCAN": 1.722, "PBEsol": 1.619, "LDA": 1.865, "one-shot HSE06": 1.621}], "agreement": {"margin": 0.02, "all methods": {"on_each_member's_sign": {"agree": 4, "disagree": 0}, "on_each_pair's_order": {"agree": 0, "disagree": 0, "too_close_to_tell": 6}}, "r²SCAN against r²SCAN+rVV10": {"on_each_member's_sign": {"agree": 4, "disagree": 0}, "on_each_pair's_order": {"agree": 2, "disagree": 0, "too_close_to_tell": 4}, "mean_difference": -0.236, "mean_absolute_difference_as_percent_of_the_mean_size": 12.1, "mean_absolute_difference_in_changes_between_members_as_percent_of_their_mean_size": 15.0}, "PBEsol against r²SCAN+rVV10": {"on_each_member's_sign": {"agree": 4, "disagree": 0}, "on_each_pair's_order": {"agree": 2, "disagree": 0, "too_close_to_tell": 4}, "mean_difference": -0.336, "mean_absolute_difference_as_percent_of_the_mean_size": 17.3, "mean_absolute_difference_in_changes_between_members_as_percent_of_their_mean_size": 37.9}, "LDA against r²SCAN+rVV10": {"on_each_member's_sign": {"agree": 4, "disagree": 0}, "on_each_pair's_order": {"agree": 0, "disagree": 0, "too_close_to_tell": 6}, "mean_difference": -0.0872, "mean_absolute_difference_as_percent_of_the_mean_size": 4.5, "mean_absolute_difference_in_changes_between_members_as_percent_of_their_mean_size": 55.6}, "one-shot HSE06 against r²SCAN+rVV10": {"on_each_member's_sign": {"agree": 4, "disagree": 0}, "on_each_pair's_order": {"agree": 2, "disagree": 0, "too_close_to_tell": 4}, "mean_difference": -0.337, "mean_absolute_difference_as_percent_of_the_mean_size": 17.4, "mean_absolute_difference_in_changes_between_members_as_percent_of_their_mean_size": 41.8}, "HSE06 against r²SCAN+rVV10": {"on_each_member's_sign": {"agree": 2, "disagree": 0}, "on_each_pair's_order": {"agree": 0, "disagree": 0, "too_close_to_tell": 1}, "mean_difference": -0.34, "mean_absolute_difference_as_percent_of_the_mean_size": 17.6, "mean_absolute_difference_in_changes_between_members_as_percent_of_their_mean_size": 76.9}}}, {"quantity": "the film's energy over the compound's usual crystal, in meV per cation", "methods_and_checks": ["Single points, in VASP unless another code is named, on r²SCAN+rVV10 structures that the learned potential PET-MAD searched, at 0 K with static nuclei. One-shot HSE06 is HSE06's energy and levels on r²SCAN+rVV10's orbitals, without self-consistency. It hasn't been checked against measurements. A search with twice the effort, from another seed, found a lower form, by over 0.02 J/m², in 3 of 34 films with an ending or moved ions that keep their phase. The largest gain was 0.09 J/m², or 8% of their mean surface energy. The records give the forms so found, but a film with no such start may have missed as much."], "members": [{"member": "4 layers", "note": "A film that we count as having left this phase is 0.12 J/m² lower in r²SCAN+rVV10. Any faces with which it leaves its phase are passed over, so its faces needn't be those that it has at other thicknesses. The bare film that its change counts from is only metastable, 0.19 J/m² over one that has left the phase, in r²SCAN+rVV10. Its polar shift is only rough, and can be off by up to 40% of the crystal's. It's taken from its middle cations' bonded anions alone, as the film is too thin or too rearranged for their whole cages.", "r²SCAN+rVV10": 1142.4, "r²SCAN": 1023.6, "PBEsol": 972.0, "LDA": 1107.9, "one-shot HSE06": 979.9, "HSE06": 979.1}, {"member": "6 layers", "note": "The bare film that its change counts from is only metastable, 0.08 J/m² over one that has left the phase, in r²SCAN+rVV10.", "r²SCAN+rVV10": 782.9, "r²SCAN": 706.5, "PBEsol": 668.8, "LDA": 751.7, "one-shot HSE06": 676.3, "HSE06": 675.8}, {"member": "8 layers", "note": "The bare film that its change counts from is only metastable, 0.24 J/m² over one that has left the phase, in r²SCAN+rVV10.", "r²SCAN+rVV10": 600.3, "r²SCAN": 547.4, "PBEsol": 520.3, "LDA": 579.3, "one-shot HSE06": 531.1}, {"member": "12 layers", "r²SCAN+rVV10": 412.9, "r²SCAN": 382.2, "PBEsol": 364.6, "LDA": 399.8, "one-shot HSE06": 375.0}], "agreement": {"margin": 3.0, "all methods": {"on_each_member's_sign": {"agree": 4, "disagree": 0}, "on_each_pair's_order": {"agree": 6, "disagree": 0}}, "r²SCAN against r²SCAN+rVV10": {"on_each_member's_sign": {"agree": 4, "disagree": 0}, "on_each_pair's_order": {"agree": 6, "disagree": 0}, "mean_difference": -69.7, "mean_absolute_difference_as_percent_of_the_mean_size": 9.5, "mean_absolute_difference_in_changes_between_members_as_percent_of_their_mean_size": 12.1}, "PBEsol against r²SCAN+rVV10": {"on_each_member's_sign": {"agree": 4, "disagree": 0}, "on_each_pair's_order": {"agree": 6, "disagree": 0}, "mean_difference": -103.0, "mean_absolute_difference_as_percent_of_the_mean_size": 14.0, "mean_absolute_difference_in_changes_between_members_as_percent_of_their_mean_size": 16.9}, "LDA against r²SCAN+rVV10": {"on_each_member's_sign": {"agree": 4, "disagree": 0}, "on_each_pair's_order": {"agree": 6, "disagree": 0}, "mean_difference": -24.9, "mean_absolute_difference_as_percent_of_the_mean_size": 3.4, "mean_absolute_difference_in_changes_between_members_as_percent_of_their_mean_size": 3.1}, "one-shot HSE06 against r²SCAN+rVV10": {"on_each_member's_sign": {"agree": 4, "disagree": 0}, "on_each_pair's_order": {"agree": 6, "disagree": 0}, "mean_difference": -94.1, "mean_absolute_difference_as_percent_of_the_mean_size": 12.8, "mean_absolute_difference_in_changes_between_members_as_percent_of_their_mean_size": 17.3}, "HSE06 against r²SCAN+rVV10": {"on_each_member's_sign": {"agree": 2, "disagree": 0}, "on_each_pair's_order": {"agree": 1, "disagree": 0}, "mean_difference": -135.0, "mean_absolute_difference_as_percent_of_the_mean_size": 14.0, "mean_absolute_difference_in_changes_between_members_as_percent_of_their_mean_size": 15.6}}}, {"quantity": "the film's gap, in eV", "methods_and_checks": ["Single points, in VASP unless another code is named, on r²SCAN+rVV10 structures that the learned potential PET-MAD searched, at 0 K with static nuclei. One-shot HSE06 is HSE06's energy and levels on r²SCAN+rVV10's orbitals, without self-consistency. The crystals' ionisation energies in HSE06, one-shot or self-consistent, against 9 from photoemission on oxides and GaN: 7% off on average (our mark is 10%), and 3 are too large in size; the changes between them are 71% off (mark 50%), and 24 of 27 go the right way. This missed our marks. A search with twice the effort, from another seed, found a lower form, by over 0.02 J/m², in 3 of 34 films with an ending or moved ions that keep their phase. The largest gain was 0.09 J/m², or 8% of their mean surface energy. The records give the forms so found, but a film with no such start may have missed as much. One-shot gaps are wider than self-consistent ones by 10% in TiO2, 32% in CeO2, and within 5% of them in our other compounds that had both."], "members": [{"member": "4 layers", "note": "A film that we count as having left this phase is 0.12 J/m² lower in r²SCAN+rVV10. Any faces with which it leaves its phase are passed over, so its faces needn't be those that it has at other thicknesses. The bare film that its change counts from is only metastable, 0.19 J/m² over one that has left the phase, in r²SCAN+rVV10. Its polar shift is only rough, and can be off by up to 40% of the crystal's. It's taken from its middle cations' bonded anions alone, as the film is too thin or too rearranged for their whole cages.", "r²SCAN+rVV10": 3.44, "one-shot HSE06": 4.56, "HSE06": 4.42}, {"member": "6 layers", "note": "The bare film that its change counts from is only metastable, 0.08 J/m² over one that has left the phase, in r²SCAN+rVV10.", "r²SCAN+rVV10": 3.69, "one-shot HSE06": 4.89, "HSE06": 4.79}, {"member": "8 layers", "note": "The bare film that its change counts from is only metastable, 0.24 J/m² over one that has left the phase, in r²SCAN+rVV10.", "r²SCAN+rVV10": 3.63, "one-shot HSE06": 4.82}, {"member": "12 layers", "r²SCAN+rVV10": 3.75, "one-shot HSE06": 4.95}], "agreement": {"margin": 0.05, "all methods": {"on_each_member's_sign": {"agree": 4, "disagree": 0}, "on_each_pair's_order": {"agree": 6, "disagree": 0}}, "one-shot HSE06 against r²SCAN+rVV10": {"on_each_member's_sign": {"agree": 4, "disagree": 0}, "on_each_pair's_order": {"agree": 6, "disagree": 0}, "mean_difference": 1.18, "mean_absolute_difference_as_percent_of_the_mean_size": 32.5, "mean_absolute_difference_in_changes_between_members_as_percent_of_their_mean_size": 25.3}, "HSE06 against r²SCAN+rVV10": {"on_each_member's_sign": {"agree": 2, "disagree": 0}, "on_each_pair's_order": {"agree": 1, "disagree": 0}, "mean_difference": 1.04, "mean_absolute_difference_as_percent_of_the_mean_size": 29.2, "mean_absolute_difference_in_changes_between_members_as_percent_of_their_mean_size": 48.0}}}, {"quantity": "the crystal's ionisation energy through the film's faces, as their mean, in eV", "methods_and_checks": ["Single points, in VASP unless another code is named, on r²SCAN+rVV10 structures that the learned potential PET-MAD searched, at 0 K with static nuclei. One-shot HSE06 is HSE06's energy and levels on r²SCAN+rVV10's orbitals, without self-consistency. The crystals' ionisation energies in HSE06, one-shot or self-consistent, against 9 from photoemission on oxides and GaN: 7% off on average (our mark is 10%), and 3 are too large in size; the changes between them are 71% off (mark 50%), and 24 of 27 go the right way. This missed our marks. A search with twice the effort, from another seed, found a lower form, by over 0.02 J/m², in 3 of 34 films with an ending or moved ions that keep their phase. The largest gain was 0.09 J/m², or 8% of their mean surface energy. The records give the forms so found, but a film with no such start may have missed as much. One-shot gaps are wider than self-consistent ones by 10% in TiO2, 32% in CeO2, and within 5% of them in our other compounds that had both."], "members": [{"member": "4 layers", "note": "A film that we count as having left this phase is 0.12 J/m² lower in r²SCAN+rVV10. Any faces with which it leaves its phase are passed over, so its faces needn't be those that it has at other thicknesses. The bare film that its change counts from is only metastable, 0.19 J/m² over one that has left the phase, in r²SCAN+rVV10. Its polar shift is only rough, and can be off by up to 40% of the crystal's. It's taken from its middle cations' bonded anions alone, as the film is too thin or too rearranged for their whole cages.", "r²SCAN+rVV10": 6.86, "one-shot HSE06": 7.61, "HSE06": 7.57}, {"member": "6 layers", "note": "The bare film that its change counts from is only metastable, 0.08 J/m² over one that has left the phase, in r²SCAN+rVV10.", "r²SCAN+rVV10": 6.71, "one-shot HSE06": 7.45, "HSE06": 7.41}, {"member": "8 layers", "note": "The bare film that its change counts from is only metastable, 0.24 J/m² over one that has left the phase, in r²SCAN+rVV10.", "r²SCAN+rVV10": 6.56, "one-shot HSE06": 7.3}, {"member": "12 layers", "r²SCAN+rVV10": 6.61, "one-shot HSE06": 7.36}], "agreement": {"margin": 0.05, "all methods": {"on_each_member's_sign": {"agree": 4, "disagree": 0}, "on_each_pair's_order": {"agree": 5, "disagree": 0, "too_close_to_tell": 1}}, "one-shot HSE06 against r²SCAN+rVV10": {"on_each_member's_sign": {"agree": 4, "disagree": 0}, "on_each_pair's_order": {"agree": 5, "disagree": 0, "too_close_to_tell": 1}, "mean_difference": 0.745, "mean_absolute_difference_as_percent_of_the_mean_size": 11.1, "mean_absolute_difference_in_changes_between_members_as_percent_of_their_mean_size": 4.0}, "HSE06 against r²SCAN+rVV10": {"on_each_member's_sign": {"agree": 2, "disagree": 0}, "on_each_pair's_order": {"agree": 1, "disagree": 0}, "mean_difference": 0.705, "mean_absolute_difference_as_percent_of_the_mean_size": 10.4, "mean_absolute_difference_in_changes_between_members_as_percent_of_their_mean_size": 6.7}}}, {"quantity": "the energy of the change from the bare film, in eV for each pair of charges", "methods_and_checks": ["Single points, in VASP unless another code is named, on r²SCAN+rVV10 structures that the learned potential PET-MAD searched, at 0 K with static nuclei. One-shot HSE06 is HSE06's energy and levels on r²SCAN+rVV10's orbitals, without self-consistency. It hasn't been checked against measurements. A search with twice the effort, from another seed, found a lower form, by over 0.02 J/m², in 3 of 34 films with an ending or moved ions that keep their phase. The largest gain was 0.09 J/m², or 8% of their mean surface energy. The records give the forms so found, but a film with no such start may have missed as much."], "members": [{"member": "4 layers", "note": "A film that we count as having left this phase is 0.12 J/m² lower in r²SCAN+rVV10. Any faces with which it leaves its phase are passed over, so its faces needn't be those that it has at other thicknesses. The bare film that its change counts from is only metastable, 0.19 J/m² over one that has left the phase, in r²SCAN+rVV10. Its polar shift is only rough, and can be off by up to 40% of the crystal's. It's taken from its middle cations' bonded anions alone, as the film is too thin or too rearranged for their whole cages.", "r²SCAN+rVV10": -0.506, "r²SCAN": -0.544, "PBEsol": -0.273, "LDA": 0.136, "one-shot HSE06": -0.321, "HSE06": -0.314}, {"member": "6 layers", "note": "The bare film that its change counts from is only metastable, 0.08 J/m² over one that has left the phase, in r²SCAN+rVV10.", "r²SCAN+rVV10": -1.057, "r²SCAN": -1.054, "PBEsol": -0.944, "LDA": -0.702, "one-shot HSE06": -0.922, "HSE06": -0.912}, {"member": "8 layers", "note": "The bare film that its change counts from is only metastable, 0.24 J/m² over one that has left the phase, in r²SCAN+rVV10.", "r²SCAN+rVV10": -1.742, "r²SCAN": -1.683, "PBEsol": -1.537, "LDA": -1.473, "one-shot HSE06": -1.482}], "agreement": {"margin": 0.03, "all methods": {"on_each_member's_sign": {"agree": 2, "disagree": 1}, "on_each_pair's_order": {"agree": 3, "disagree": 0}}, "r²SCAN against r²SCAN+rVV10": {"on_each_member's_sign": {"agree": 3, "disagree": 0}, "on_each_pair's_order": {"agree": 3, "disagree": 0}, "mean_difference": 0.008, "mean_absolute_difference_as_percent_of_the_mean_size": 3.0, "mean_absolute_difference_in_changes_between_members_as_percent_of_their_mean_size": 7.8}, "PBEsol against r²SCAN+rVV10": {"on_each_member's_sign": {"agree": 3, "disagree": 0}, "on_each_pair's_order": {"agree": 3, "disagree": 0}, "mean_difference": 0.184, "mean_absolute_difference_as_percent_of_the_mean_size": 16.7, "mean_absolute_difference_in_changes_between_members_as_percent_of_their_mean_size": 9.7}, "LDA against r²SCAN+rVV10": {"on_each_member's_sign": {"agree": 2, "disagree": 1}, "on_each_pair's_order": {"agree": 3, "disagree": 0}, "mean_difference": 0.422, "mean_absolute_difference_as_percent_of_the_mean_size": 38.3, "mean_absolute_difference_in_changes_between_members_as_percent_of_their_mean_size": 30.2}, "one-shot HSE06 against r²SCAN+rVV10": {"on_each_member's_sign": {"agree": 3, "disagree": 0}, "on_each_pair's_order": {"agree": 3, "disagree": 0}, "mean_difference": 0.193, "mean_absolute_difference_as_percent_of_the_mean_size": 17.5, "mean_absolute_difference_in_changes_between_members_as_percent_of_their_mean_size": 10.1}, "HSE06 against r²SCAN+rVV10": {"on_each_member's_sign": {"agree": 2, "disagree": 0}, "on_each_pair's_order": {"agree": 1, "disagree": 0}, "mean_difference": 0.168, "mean_absolute_difference_as_percent_of_the_mean_size": 21.6, "mean_absolute_difference_in_changes_between_members_as_percent_of_their_mean_size": 8.5}}}, {"quantity": "the mean surface stress, in N/m", "methods_and_checks": ["Single points, in VASP unless another code is named, on r²SCAN+rVV10 structures that the learned potential PET-MAD searched, at 0 K with static nuclei. One-shot HSE06 is HSE06's energy and levels on r²SCAN+rVV10's orbitals, without self-consistency. It hasn't been checked against measurements. A search with twice the effort, from another seed, found a lower form, by over 0.02 J/m², in 3 of 34 films with an ending or moved ions that keep their phase. The largest gain was 0.09 J/m², or 8% of their mean surface energy. The records give the forms so found, but a film with no such start may have missed as much."], "members": [{"member": "4 layers", "note": "A film that we count as having left this phase is 0.12 J/m² lower in r²SCAN+rVV10. Any faces with which it leaves its phase are passed over, so its faces needn't be those that it has at other thicknesses. The bare film that its change counts from is only metastable, 0.19 J/m² over one that has left the phase, in r²SCAN+rVV10. Its polar shift is only rough, and can be off by up to 40% of the crystal's. It's taken from its middle cations' bonded anions alone, as the film is too thin or too rearranged for their whole cages.", "r²SCAN+rVV10": 2.37}, {"member": "6 layers", "note": "The bare film that its change counts from is only metastable, 0.08 J/m² over one that has left the phase, in r²SCAN+rVV10.", "r²SCAN+rVV10": 1.37}, {"member": "8 layers", "note": "The bare film that its change counts from is only metastable, 0.24 J/m² over one that has left the phase, in r²SCAN+rVV10.", "r²SCAN+rVV10": 1.78}, {"member": "12 layers", "r²SCAN+rVV10": 1.47}]}, {"quantity": "the vacuum's level beside the polarisation's negative face, over that beside its positive one, in eV", "methods_and_checks": ["Single points, in VASP unless another code is named, on r²SCAN+rVV10 structures that the learned potential PET-MAD searched, at 0 K with static nuclei. One-shot HSE06 is HSE06's energy and levels on r²SCAN+rVV10's orbitals, without self-consistency. It hasn't been checked against measurements. A search with twice the effort, from another seed, found a lower form, by over 0.02 J/m², in 3 of 34 films with an ending or moved ions that keep their phase. The largest gain was 0.09 J/m², or 8% of their mean surface energy. The records give the forms so found, but a film with no such start may have missed as much."], "members": [{"member": "4 layers", "note": "A film that we count as having left this phase is 0.12 J/m² lower in r²SCAN+rVV10. Any faces with which it leaves its phase are passed over, so its faces needn't be those that it has at other thicknesses. The bare film that its change counts from is only metastable, 0.19 J/m² over one that has left the phase, in r²SCAN+rVV10. Its polar shift is only rough, and can be off by up to 40% of the crystal's. It's taken from its middle cations' bonded anions alone, as the film is too thin or too rearranged for their whole cages.", "r²SCAN+rVV10": 0.03, "r²SCAN": 0.03, "PBEsol": 0.01, "LDA": 0.02}, {"member": "6 layers", "note": "The bare film that its change counts from is only metastable, 0.08 J/m² over one that has left the phase, in r²SCAN+rVV10.", "r²SCAN+rVV10": -0.24, "r²SCAN": -0.25, "PBEsol": -0.23, "LDA": -0.22}, {"member": "8 layers", "note": "The bare film that its change counts from is only metastable, 0.24 J/m² over one that has left the phase, in r²SCAN+rVV10.", "r²SCAN+rVV10": -0.23, "r²SCAN": -0.23, "PBEsol": -0.2, "LDA": -0.19}, {"member": "12 layers", "r²SCAN+rVV10": -0.59, "r²SCAN": -0.59, "PBEsol": -0.52, "LDA": -0.51}], "agreement": {"margin": 0.05, "all methods": {"on_each_member's_sign": {"agree": 3, "disagree": 0, "too_close_to_tell": 1}, "on_each_pair's_order": {"agree": 5, "disagree": 0, "too_close_to_tell": 1}}, "r²SCAN against r²SCAN+rVV10": {"on_each_member's_sign": {"agree": 3, "disagree": 0, "too_close_to_tell": 1}, "on_each_pair's_order": {"agree": 5, "disagree": 0, "too_close_to_tell": 1}, "mean_difference": -0.0025, "mean_absolute_difference_as_percent_of_the_mean_size": 0.9, "mean_absolute_difference_in_changes_between_members_as_percent_of_their_mean_size": 1.6}, "PBEsol against r²SCAN+rVV10": {"on_each_member's_sign": {"agree": 3, "disagree": 0, "too_close_to_tell": 1}, "on_each_pair's_order": {"agree": 5, "disagree": 0, "too_close_to_tell": 1}, "mean_difference": 0.0225, "mean_absolute_difference_as_percent_of_the_mean_size": 11.9, "mean_absolute_difference_in_changes_between_members_as_percent_of_their_mean_size": 15.5}, "LDA against r²SCAN+rVV10": {"on_each_member's_sign": {"agree": 3, "disagree": 0, "too_close_to_tell": 1}, "on_each_pair's_order": {"agree": 5, "disagree": 0, "too_close_to_tell": 1}, "mean_difference": 0.0325, "mean_absolute_difference_as_percent_of_the_mean_size": 13.8, "mean_absolute_difference_in_changes_between_members_as_percent_of_their_mean_size": 15.5}}}, {"quantity": "the polar shift in the film's middle, as a percentage of the crystal's", "methods_and_checks": ["Single points, in VASP unless another code is named, on r²SCAN+rVV10 structures that the learned potential PET-MAD searched, at 0 K with static nuclei. One-shot HSE06 is HSE06's energy and levels on r²SCAN+rVV10's orbitals, without self-consistency. It hasn't been checked against measurements. A search with twice the effort, from another seed, found a lower form, by over 0.02 J/m², in 3 of 34 films with an ending or moved ions that keep their phase. The largest gain was 0.09 J/m², or 8% of their mean surface energy. The records give the forms so found, but a film with no such start may have missed as much."], "members": [{"member": "4 layers", "note": "A film that we count as having left this phase is 0.12 J/m² lower in r²SCAN+rVV10. Any faces with which it leaves its phase are passed over, so its faces needn't be those that it has at other thicknesses. The bare film that its change counts from is only metastable, 0.19 J/m² over one that has left the phase, in r²SCAN+rVV10. Its polar shift is only rough, and can be off by up to 40% of the crystal's. It's taken from its middle cations' bonded anions alone, as the film is too thin or too rearranged for their whole cages."}, {"member": "6 layers", "note": "The bare film that its change counts from is only metastable, 0.08 J/m² over one that has left the phase, in r²SCAN+rVV10.", "r²SCAN+rVV10": 113.0}, {"member": "8 layers", "note": "The bare film that its change counts from is only metastable, 0.24 J/m² over one that has left the phase, in r²SCAN+rVV10.", "r²SCAN+rVV10": 111.0}, {"member": "12 layers", "r²SCAN+rVV10": 106.0}]}]}